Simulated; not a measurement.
{"formula": "Rb2TlS2", "space_group": "Cmc2_1", "property": "band gap", "method": {"name": "HSE06, without phonons or spin–orbit coupling, but for the values that name the coupling", "program": "dft", "known_error": "In our tests HSE06 closed several narrow gaps, of up to 0.3 eV, and an optical one of 0.75 eV. A zero can also be false where the real crystal has a lower symmetry."}, "notes": ["The calculation keeps the crystal's symmetry, so it could miss a gap that needs orbitals or charges to order, or atoms to pair."], "structure": {"cell": {"a": 5.024, "b": 17.187, "c": 7.588}, "sites": [["Rb", "4a", 0, 0.0307, 0], ["Rb", "4a", 0, 0.1995, 0.2749], ["Tl", "4a", 0, 0.4028, 0.1429], ["S", "4a", 0, 0.1571, 0.6936], ["S", "4a", 0, 0.4451, 0.7872]], "relaxed_in": "r²SCAN+rVV10", "starting_structure": "a calculated one from the Alexandria database"}, "values": {"band_gap_eV": 0.0, "band_gap_with_spin_orbit_eV": 0.0}, "ground_state": {"method": "r²SCAN+rVV10", "program": "dft", "energy_above_hull_meV_per_atom": 74, "band_gap_eV": 0.0, "band_gap_with_spin_orbit_eV": 0.0, "magnetic_order": "none"}, "notes_on_the_results": {"notes": ["When HSE06 is made self-consistent with spin–orbit coupling, there is still no gap."]}, "run_times": {"this_property": ["HSE06 single point with band energies (10 atoms, 48 k-points, bands at 4 k-points): 29 s on 16 vCPUs (Intel Xeon).", "r²SCAN+SOC single point with band energies (10 atoms, 120 k-points, with a search for the band edges over many further k-points): 21 s on 16 vCPUs (Intel Xeon).", "HSE06+SOC single point with band energies (10 atoms, 48 k-points, bands at 1 k-point): 2.1 min on 32 vCPUs (Intel Xeon).", "r²SCAN single point (10 atoms, 36 k-points): 9 s on 4 vCPUs (Intel Xeon).", "r²SCAN single point (10 atoms, 320 k-points): 11 s on 16 vCPUs (Intel Xeon).", "r²SCAN single point with band energies (10 atoms, 160 k-points, bands at 134 k-points): 28 s on 16 vCPUs (Intel Xeon).", "Together these used 92 vCPU-minutes."]}}